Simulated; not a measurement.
{"formula": "TaRhCu2", "space_group": "I-4m2", "property": "Bader charges", "method": {"name": "r²SCAN, with Bader's analysis of the density", "program": "our DFT code", "known_error": "In our tests on over 100 crystals, our DFT code's and VASP's mean charges of an element differed by 0.01 e in the median, and by about 0.3 e at most, in perchlorates, where our DFT code's match a calculation with all the electrons."}, "notes": ["A Bader charge is not an oxidation state: in a salt it's usually smaller, and in an alloy it also counts how the atoms share the space.", "Our own script averages the atoms' charges, and gives any maximum of the density on a bond between two like atoms of a non-metal or metalloid to those atoms.", "Electrons between the atoms, as in an electride, count as an atom's unless the density has a maximum there.", "The values leave out spin–orbit coupling."], "structure": {"cell": {"a": 3.763, "c": 7.657}, "sites": [["Ta", "2a", 0, 0, 0], ["Rh", "2c", 0, 0.5, 0.25], ["Cu", "2b", 0, 0, 0.5], ["Cu", "2d", 0, 0.5, 0.75]], "relaxed_in": "r²SCAN", "starting_structure": "a calculated one from the Alexandria database"}, "values": {"mean_charges_e": {"Ta": 1.34, "Rh": -0.87, "Cu": -0.24}, "mean_basin_volumes_Å3": {"Ta": 13.3, "Rh": 16.8, "Cu": 12.0}}, "ground_state": {"method": "r²SCAN", "program": "our DFT code", "energy_above_hull_meV_per_atom": 64, "magnetic_order": "none"}, "run_times": {"this_property": ["Our DFT code, r²SCAN single point with Bader charges (4 atoms, 3,888 k-points): 35 s on 4 vCPUs (AMD EPYC)."]}}